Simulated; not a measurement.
{"formula": "MnF4", "space_group": "Cmce", "property": "orbital make-up of the electronic states", "method": {"name": "r²SCAN+U+rVV10 (U = 1.7 eV on Mn), with Löwdin's projections of the states", "program": "our DFT code", "known_error": "In our tests on eleven compounds of Cr to Ni, VASP's U, which acts on other orbitals than our DFT code's, gave the d states 1 to 9 points more of the valence edge, in one made the lowest empty state another band's, and moved the d states' centre up by up to 0.4 eV and the anion's p down by up to 0.6 in the five where those were compared, while another choice of orbitals often changes a share by 10 to 60% of itself."}, "notes": ["Our DFT code projects the states on free atoms' orbitals, made orthogonal by Löwdin's method, and our own script averages over energy, so counts and shares are approximate.", "A shell's centre is the mean energy of the middle 80% of its filled states, over all its element's atoms, and its marks are the means around their 10% and 90% points. Its count includes its share of the bonds, so a formally empty shell has one too.", "What a shell has below the lowest energy that is counted, as in the 2s bands of N, O and F, is left out, so its count can be short.", "Energies are from the valence-band top, and states are counted down to −12 eV. A shell may have gaps between its marks, so its centre is a mean and needn't be a level. Weight in a distant band can pull a mark far out, and the centre too.", "The U lowers the filled states of the shell that it acts on and raises the empty ones, so these figures depend on its size.", "The shares of the highest filled and the lowest empty state are means over any states that are degenerate with them. Those within 0.3 eV can differ, since a flatter band nearby can outweigh that state.", "The rest of the states lies in shells that aren't named, such as most elements' outer s, or in no orbital, as between the atoms. Most metals' empty p shells aren't projected on, so their neighbours' counts and shares take in part of that weight.", "The remaining notes are on the crystal's structure and ground state.", "In our tests on five chlorides and bromides, the gap in r²SCAN with a U was up to 1.5 eV too narrow. We have tested no fluoride, whose gap may be several eV too narrow.", "r²SCAN+U+rVV10 can choose the wrong magnetic order, or give one to a crystal that really has none."], "structure": {"cell": {"a": 5.269, "b": 9.44, "c": 4.481}, "sites": [["Mn", "4a", 0, 0, 0], ["F", "8e", 0.25, 0.0749, 0.25], ["F", "8f", 0, 0.1564, 0.7977]], "relaxed_in": "r²SCAN+U+rVV10 (U = 1.7 eV on Mn)", "starting_structure": "a calculated one from the Materials Project"}, "values": {"filled_shells": {"Mn 3d": {"electrons_per_atom": 4.6, "centre_eV": -4.2, "lower_mark_eV": -6.1, "upper_mark_eV": -1.1}, "F 2p": {"electrons_per_atom": 5.5, "centre_eV": -2.91, "lower_mark_eV": -5.8, "upper_mark_eV": -0.8}}, "shares_within_0.3_eV_of_the_valence_band_top_percent": {"F 2p": 83, "Mn 3d": 16, "the rest": 1}, "shares_within_0.3_eV_of_the_conduction_band_bottom_percent": {"Mn 3d": 70, "F 2p": 25, "the rest": 5}, "shares_of_the_highest_filled_state_percent": {"F 2p": 86, "Mn 3d": 14, "the rest": 1}, "shares_of_the_lowest_empty_state_percent": {"Mn 3d": 73, "F 2p": 22, "the rest": 5}}, "ground_state": {"method": "r²SCAN+U+rVV10", "program": "our DFT code", "energy_above_hull_meV_per_atom": 55, "magnetic_order": "antiferromagnetic"}, "notes_on_the_results": {"notes": ["The remaining notes are on the crystal's structure and ground state.", "The crystal's relaxation began in space group P2_1/c with 10 atoms in the primitive cell, and ended within 0.03 Å of the higher symmetry of space group Cmce.", "The crystal lies 55 meV per atom above another structure of this formula, one from the Materials Project in space group I4_1/a."]}, "run_times": {"this_property": ["Our DFT code, r²SCAN+U+rVV10 single point with density of states (10 atoms, 6×6×6 k-mesh, 1,872-point k-mesh for the density of states, spin-polarised): 76 s on 16 vCPUs (Intel Xeon)."]}}